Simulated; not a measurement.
{"series": "Oxygen vacancies in amorphous In–Hf oxide (In:Hf = 5:1)", "what_changes": "the site, named by the metals about the O that was taken out", "about": "These values are gathered from the members' own records, and the series may have further members that aren't given here. A pair of members is compared in the methods that have both. The methods disagree on it if two put it in opposite orders, each by more than any stated margin, and it's otherwise too close to tell if one is within that margin. Signs are counted likewise. A percentage is null where the mean size is within the margin. Agreement between methods doesn't show that they're right.", "quantities": [{"quantity": "the formation energy at charge +2, in eV", "methods_and_checks": ["Plane-wave PAW DFT, in periodic amorphous cells of 52 to 72 metal atoms that a learned potential quenched and r²SCAN relaxed. r²SCAN found the structures, and the hybrids are single points there. DD-PBE0 has 1/ε∞ of exact exchange, and HISS is a double range-separated hybrid. \"HSE06, relaxed\" is no single point, but has each structure converged again in HSE06. At each charge DFT relaxed starting structures about the site, and for a full shell that stayed there a learned potential proposed more. The lowest form at the site was taken, which needn't be the lowest in the cell. Where hops were searched, it then settled, step by step, into any lower minimum that it reaches with its electrons kept, either over less than 0.2 eV or, if that minimum is no hop away, by a way no higher than its lowest hop. Values are for the settled form unless they say otherwise. A vacancy lies at that O site of the perfect film which is left over when all O are matched to those by the least movement, so it can move while trapped electrons stay on some of the same metals. An ionised one often settles at another site, and its main level then includes that move. Annealing, which wasn't done, would let an ionised one find lower sites and the glass close up further about it, and so raise its levels. Where no other start held two electrons, some moved metals or an O by 1 to 3 Å to make room for them, and how fast such a form arises is unknown. A formation energy has the Fermi level at the conduction edge, counts O from ½O₂ and H from ½H₂ at rest, and has Kumagai and Oba's correction for a charge's images. A level (q/q′) is the Fermi level at which those charges tie. Levels are counted from the same method's conduction edge in the perfect cell, with its atoms at rest, so a negative one is in the gap and a positive one in the band. A site that has no such form, as one that traps nothing, has no value. A random sample of defects was repeated, across some tens of amorphous oxides of In or Sn with various other cations. From each method's conduction edge, 136 levels lay on average 0.53 eV higher in r²SCAN than in the RPA with G₀W₀'s edge, and 0.38 higher in HSE06 (20 and 14% of G₀W₀'s gap). DD-PBE0's and HISS's differed from the RPA's by 2 and 4% of it (root mean squares), though their gaps are 19 and 23% wider. None of those was a one-electron level, or that of a hydroxyl's own search. Shallow forms may ionise in a larger cell. Nothing that this method gives for defects in this film has been checked against measurements. Against six measured amorphous oxides with Sn or Mg, HSE06's gaps were on average 31% too narrow, and HISS's and DD-PBE0's 12 and 15% off (root mean squares). What follows is of the same method in oxides of In, Ga and Zn alone. We found no measured thermodynamic level or formation energy of this defect in an amorphous film, so those and their trends with composition are unchecked. In crystalline ZnO, each method makes the vacancy deep, with no stable +1 charge, as is observed. Its filled level's depth there was 32% (1.0 eV) less than its absorption peak's energy in HSE06, which misses our bar of 0.8 eV, and 9 to 11% less in DD-PBE0 and HISS. With no bar set, 53 neutral vacancies' filled levels in amorphous InGaZnO₄ were compared with the mean optical depths of states in two sorts of transistor, which were put down to vacancies only by comparison with DFT. On average HSE06's were 17 and 31% too shallow, DD-PBE0's 36 and 13% too deep, and HISS's within 15%. HSE06's gap of amorphous InGaZnO₄ is 21% under measured ones, and DD-PBE0's and HISS's are 8 to 9% over."], "members": [{"member": "cell 1, site 134 (In3Hf)", "note": "Its own metals are In4.", "r²SCAN": 2.43, "HSE06": 2.51, "DD-PBE0": 3.11, "HISS": 3.55, "HSE06, relaxed": 2.61}, {"member": "cell 1, site 151 (In3)", "r²SCAN": 2.28, "HSE06": 2.53, "DD-PBE0": 3.1, "HISS": 3.73, "HSE06, relaxed": 2.62}, {"member": "cell 1, site 90 (In3Hf)", "r²SCAN": 1.7, "HSE06": 1.83, "DD-PBE0": 2.42, "HISS": 2.88, "HSE06, relaxed": 1.9}, {"member": "cell 1, site 91 (In4)", "note": "Its own metals are In3Hf.", "r²SCAN": 1.7, "HSE06": 1.83, "DD-PBE0": 2.42, "HISS": 2.88, "HSE06, relaxed": 1.9}, {"member": "cell 2, site 123 (In3Hf)", "note": "Its own metals are In2Hf2. Its defect led to a lower form of the cell.", "r²SCAN": 2.31, "HSE06": 2.33, "DD-PBE0": 2.93, "HISS": 3.27, "HSE06, relaxed": 2.39}, {"member": "cell 2, site 136 (In4)", "note": "Its own metals are In3Hf.", "r²SCAN": 2.66, "HSE06": 2.58, "DD-PBE0": 3.19, "HISS": 3.44, "HSE06, relaxed": 2.67}, {"member": "cell 2, site 144 (In4)", "r²SCAN": 3.39, "HSE06": 3.47, "DD-PBE0": 4.06, "HISS": 4.58, "HSE06, relaxed": 3.58}, {"member": "cell 2, site 71 (In4)", "r²SCAN": 2.44, "HSE06": 2.44, "DD-PBE0": 3.03, "HISS": 3.45, "HSE06, relaxed": 2.5}, {"member": "cell 3, site 151 (In4)", "note": "Its own metals are InHf2.", "r²SCAN": 2.21, "HSE06": 2.24, "DD-PBE0": 2.83, "HISS": 3.22, "HSE06, relaxed": 2.3}, {"member": "cell 3, site 75 (In4)", "r²SCAN": 2.32, "HSE06": 2.33, "DD-PBE0": 2.92, "HISS": 3.32, "HSE06, relaxed": 2.38}, {"member": "cell 3, site 86 (In2Hf)", "r²SCAN": 2.82, "HSE06": 2.78, "DD-PBE0": 3.38, "HISS": 3.67, "HSE06, relaxed": 2.82}, {"member": "cell 3, site 96 (In3)", "r²SCAN": 2.77, "HSE06": 2.86, "DD-PBE0": 3.45, "HISS": 3.89, "HSE06, relaxed": 2.94}, {"member": "cell 4, site 113 (In4)", "r²SCAN": 3.22, "HSE06": 3.21, "DD-PBE0": 3.8, "HISS": 4.17, "HSE06, relaxed": 3.21}, {"member": "cell 4, site 123 (In3Hf)", "note": "Its own metals are In2Hf.", "r²SCAN": 1.83, "HSE06": 1.88, "DD-PBE0": 2.48, "HISS": 2.85, "HSE06, relaxed": 1.96}, {"member": "cell 4, site 135 (In3)", "r²SCAN": 2.92, "HSE06": 2.89, "DD-PBE0": 3.49, "HISS": 3.79, "HSE06, relaxed": 2.93}, {"member": "cell 4, site 87 (In3)", "r²SCAN": 2.63, "HSE06": 2.62, "DD-PBE0": 3.22, "HISS": 3.54, "HSE06, relaxed": 2.62}, {"member": "cell 5, site 123 (In3Hf)", "r²SCAN": 4.07, "HSE06": 4.0, "DD-PBE0": 4.6, "HISS": 4.96, "HSE06, relaxed": 4.06}, {"member": "cell 5, site 134 (In4)", "note": "Its own metals are In3Hf.", "r²SCAN": 2.7, "HSE06": 2.67, "DD-PBE0": 3.27, "HISS": 3.62, "HSE06, relaxed": 2.7}, {"member": "cell 5, site 150 (In3Hf)", "r²SCAN": 2.69, "HSE06": 2.63, "DD-PBE0": 3.23, "HISS": 3.55, "HSE06, relaxed": 2.65}, {"member": "cell 5, site 74 (In3Hf)", "r²SCAN": 2.86, "HSE06": 2.85, "DD-PBE0": 3.45, "HISS": 3.85, "HSE06, relaxed": 2.89}, {"member": "cell 6, site 150 (In4)", "note": "Its own metals are In2Hf2."}, {"member": "cell 6, site 75 (In2Hf)", "r²SCAN": 2.3, "HSE06": 2.34, "DD-PBE0": 2.93, "HISS": 3.38, "HSE06, relaxed": 2.42}, {"member": "cell 6, site 76 (In3)", "r²SCAN": 2.24, "HSE06": 2.27, "DD-PBE0": 2.86, "HISS": 3.34, "HSE06, relaxed": 2.32}, {"member": "cell 6, site 79 (In3Hf)", "r²SCAN": 2.57, "HSE06": 2.69, "DD-PBE0": 3.26, "HISS": 3.81, "HSE06, relaxed": 2.78}]}, {"quantity": "the level (+2/0) from the conduction edge, in eV", "methods_and_checks": ["Plane-wave PAW DFT, in periodic amorphous cells of 52 to 72 metal atoms that a learned potential quenched and r²SCAN relaxed. r²SCAN found the structures, and the hybrids are single points there. DD-PBE0 has 1/ε∞ of exact exchange, and HISS is a double range-separated hybrid. \"HSE06, relaxed\" is no single point, but has each structure converged again in HSE06. At each charge DFT relaxed starting structures about the site, and for a full shell that stayed there a learned potential proposed more. The lowest form at the site was taken, which needn't be the lowest in the cell. Where hops were searched, it then settled, step by step, into any lower minimum that it reaches with its electrons kept, either over less than 0.2 eV or, if that minimum is no hop away, by a way no higher than its lowest hop. Values are for the settled form unless they say otherwise. A vacancy lies at that O site of the perfect film which is left over when all O are matched to those by the least movement, so it can move while trapped electrons stay on some of the same metals. An ionised one often settles at another site, and its main level then includes that move. Annealing, which wasn't done, would let an ionised one find lower sites and the glass close up further about it, and so raise its levels. Where no other start held two electrons, some moved metals or an O by 1 to 3 Å to make room for them, and how fast such a form arises is unknown. A formation energy has the Fermi level at the conduction edge, counts O from ½O₂ and H from ½H₂ at rest, and has Kumagai and Oba's correction for a charge's images. A level (q/q′) is the Fermi level at which those charges tie. Levels are counted from the same method's conduction edge in the perfect cell, with its atoms at rest, so a negative one is in the gap and a positive one in the band. A site that has no such form, as one that traps nothing, has no value. A random sample of defects was repeated, across some tens of amorphous oxides of In or Sn with various other cations. From each method's conduction edge, 136 levels lay on average 0.53 eV higher in r²SCAN than in the RPA with G₀W₀'s edge, and 0.38 higher in HSE06 (20 and 14% of G₀W₀'s gap). DD-PBE0's and HISS's differed from the RPA's by 2 and 4% of it (root mean squares), though their gaps are 19 and 23% wider. None of those was a one-electron level, or that of a hydroxyl's own search. Shallow forms may ionise in a larger cell. Nothing that this method gives for defects in this film has been checked against measurements. Against six measured amorphous oxides with Sn or Mg, HSE06's gaps were on average 31% too narrow, and HISS's and DD-PBE0's 12 and 15% off (root mean squares). What follows is of the same method in oxides of In, Ga and Zn alone. We found no measured thermodynamic level or formation energy of this defect in an amorphous film, so those and their trends with composition are unchecked. In crystalline ZnO, each method makes the vacancy deep, with no stable +1 charge, as is observed. Its filled level's depth there was 32% (1.0 eV) less than its absorption peak's energy in HSE06, which misses our bar of 0.8 eV, and 9 to 11% less in DD-PBE0 and HISS. With no bar set, 53 neutral vacancies' filled levels in amorphous InGaZnO₄ were compared with the mean optical depths of states in two sorts of transistor, which were put down to vacancies only by comparison with DFT. On average HSE06's were 17 and 31% too shallow, DD-PBE0's 36 and 13% too deep, and HISS's within 15%. HSE06's gap of amorphous InGaZnO₄ is 21% under measured ones, and DD-PBE0's and HISS's are 8 to 9% over."], "members": [{"member": "cell 1, site 134 (In3Hf)", "note": "It traps nothing in r²SCAN."}, {"member": "cell 1, site 151 (In3)", "r²SCAN": 0.71, "HSE06": 0.49, "DD-PBE0": 0.2, "HISS": 0.15, "HSE06, relaxed": 0.44}, {"member": "cell 1, site 90 (In3Hf)", "note": "Its trapped form is shallow in r²SCAN.", "r²SCAN": 0.86, "HSE06": 0.72, "DD-PBE0": 0.46, "HISS": 0.53, "HSE06, relaxed": 0.66}, {"member": "cell 1, site 91 (In4)", "r²SCAN": 0.77, "HSE06": 0.55, "DD-PBE0": 0.26, "HISS": 0.22, "HSE06, relaxed": 0.52}, {"member": "cell 2, site 123 (In3Hf)", "note": "Its defect led to a lower form of the cell.", "r²SCAN": 1.02, "HSE06": 0.89, "DD-PBE0": 0.6, "HISS": 0.7, "HSE06, relaxed": 0.85}, {"member": "cell 2, site 136 (In4)", "r²SCAN": 0.59, "HSE06": 0.47, "DD-PBE0": 0.18, "HISS": 0.25, "HSE06, relaxed": 0.42}, {"member": "cell 2, site 144 (In4)", "r²SCAN": -0.03, "HSE06": -0.18, "DD-PBE0": -0.48, "HISS": -0.52}, {"member": "cell 3, site 151 (In4)", "r²SCAN": 0.6, "HSE06": 0.42, "DD-PBE0": 0.13, "HISS": 0.14, "HSE06, relaxed": 0.37}, {"member": "cell 3, site 75 (In4)", "note": "Its trapped form is shallow in r²SCAN.", "r²SCAN": 0.8, "HSE06": 0.71, "DD-PBE0": 0.42, "HISS": 0.56, "HSE06, relaxed": 0.68}, {"member": "cell 3, site 86 (In2Hf)", "r²SCAN": 0.3, "HSE06": 0.18, "DD-PBE0": -0.11, "HISS": -0.04, "HSE06, relaxed": 0.17}, {"member": "cell 3, site 96 (In3)", "r²SCAN": 0.37, "HSE06": 0.23, "DD-PBE0": -0.06, "HISS": -0.04, "HSE06, relaxed": 0.19}, {"member": "cell 4, site 113 (In4)", "r²SCAN": 0.31, "HSE06": 0.17, "DD-PBE0": -0.13, "HISS": -0.09, "HSE06, relaxed": 0.16}, {"member": "cell 4, site 123 (In3Hf)", "r²SCAN": 1.22, "HSE06": 1.05, "DD-PBE0": 0.76, "HISS": 0.78, "HSE06, relaxed": 1.01}, {"member": "cell 4, site 135 (In3)", "r²SCAN": 0.43, "HSE06": 0.29, "DD-PBE0": 0.0, "HISS": 0.05, "HSE06, relaxed": 0.26}, {"member": "cell 4, site 87 (In3)", "r²SCAN": -0.12, "HSE06": -0.25, "DD-PBE0": -0.55, "HISS": -0.56, "HSE06, relaxed": -0.25}, {"member": "cell 5, site 123 (In3Hf)", "r²SCAN": 0.01, "HSE06": -0.26, "DD-PBE0": -0.54, "HISS": -0.68, "HSE06, relaxed": -0.31}, {"member": "cell 5, site 134 (In4)", "r²SCAN": 0.51, "HSE06": 0.33, "DD-PBE0": 0.04, "HISS": 0.03, "HSE06, relaxed": 0.31}, {"member": "cell 5, site 150 (In3Hf)", "note": "In r²SCAN its lowest trapped form lost its electrons when relaxed further."}, {"member": "cell 5, site 74 (In3Hf)", "r²SCAN": 0.65, "HSE06": 0.37, "DD-PBE0": 0.08, "HISS": -0.04, "HSE06, relaxed": 0.34}, {"member": "cell 6, site 150 (In4)", "note": "It traps nothing in r²SCAN."}, {"member": "cell 6, site 75 (In2Hf)", "r²SCAN": 0.99, "HSE06": 0.85, "DD-PBE0": 0.56, "HISS": 0.59, "HSE06, relaxed": 0.82}, {"member": "cell 6, site 76 (In3)", "note": "Its trapped form is shallow in r²SCAN.", "r²SCAN": 0.46, "HSE06": 0.33, "DD-PBE0": 0.05, "HISS": 0.05, "HSE06, relaxed": 0.3}, {"member": "cell 6, site 79 (In3Hf)", "note": "Its trapped form is shallow in r²SCAN.", "r²SCAN": 0.78, "HSE06": 0.68, "DD-PBE0": 0.4, "HISS": 0.47, "HSE06, relaxed": 0.64}], "agreement": {"margin": 0.05, "all methods": {"on_each_member's_sign": {"agree": 11, "disagree": 3, "too_close_to_tell": 6}, "on_each_pair's_order": {"agree": 162, "disagree": 6, "too_close_to_tell": 22}}, "HSE06 against r²SCAN": {"on_each_member's_sign": {"agree": 18, "disagree": 0, "too_close_to_tell": 2}, "on_each_pair's_order": {"agree": 171, "disagree": 1, "too_close_to_tell": 18}, "mean_difference": -0.16, "mean_absolute_difference_as_percent_of_the_mean_size": 27.7, "mean_absolute_difference_in_changes_between_members_as_percent_of_their_mean_size": 13.6}, "DD-PBE0 against r²SCAN": {"on_each_member's_sign": {"agree": 12, "disagree": 3, "too_close_to_tell": 5}, "on_each_pair's_order": {"agree": 172, "disagree": 1, "too_close_to_tell": 17}, "mean_difference": -0.448, "mean_absolute_difference_as_percent_of_the_mean_size": 77.7, "mean_absolute_difference_in_changes_between_members_as_percent_of_their_mean_size": 14.1}, "HISS against r²SCAN": {"on_each_member's_sign": {"agree": 11, "disagree": 1, "too_close_to_tell": 8}, "on_each_pair's_order": {"agree": 163, "disagree": 6, "too_close_to_tell": 21}, "mean_difference": -0.434, "mean_absolute_difference_as_percent_of_the_mean_size": 75.3, "mean_absolute_difference_in_changes_between_members_as_percent_of_their_mean_size": 32.2}, "HSE06, relaxed against r²SCAN": {"on_each_member's_sign": {"agree": 18, "disagree": 0, "too_close_to_tell": 1}, "on_each_pair's_order": {"agree": 152, "disagree": 2, "too_close_to_tell": 17}, "mean_difference": -0.194, "mean_absolute_difference_as_percent_of_the_mean_size": 32.0, "mean_absolute_difference_in_changes_between_members_as_percent_of_their_mean_size": 17.0}}}, {"quantity": "the barrier of the lowest hop found at charge +2 (the vacancy moves), in eV", "methods_and_checks": ["Plane-wave PAW DFT, in periodic amorphous cells of 52 to 72 metal atoms that a learned potential quenched and r²SCAN relaxed. r²SCAN found the structures, and the hybrids are single points there. DD-PBE0 has 1/ε∞ of exact exchange, and HISS is a double range-separated hybrid. \"HSE06, relaxed\" is no single point, but has each structure converged again in HSE06. At each charge DFT relaxed starting structures about the site, and for a full shell that stayed there a learned potential proposed more. The lowest form at the site was taken, which needn't be the lowest in the cell. Where hops were searched, it then settled, step by step, into any lower minimum that it reaches with its electrons kept, either over less than 0.2 eV or, if that minimum is no hop away, by a way no higher than its lowest hop. Values are for the settled form unless they say otherwise. A vacancy lies at that O site of the perfect film which is left over when all O are matched to those by the least movement, so it can move while trapped electrons stay on some of the same metals. An ionised one often settles at another site, and its main level then includes that move. Annealing, which wasn't done, would let an ionised one find lower sites and the glass close up further about it, and so raise its levels. Where no other start held two electrons, some moved metals or an O by 1 to 3 Å to make room for them, and how fast such a form arises is unknown. A hop moves an O or H by over 1.5 Å to another site, or changes what an H is bonded to. It keeps any trapped electrons at every minimum and saddle on its way, and in r²SCAN has a barrier back of at least 0.15 eV. Its barrier is r²SCAN's highest saddle over the start, with no zero-point energy or correction for images. Where it has several, those within 0.1 eV of that one were tested too, and some lower ones, as where its prefactor is large. Its rate adds the waiting time over any of them that lengthens the wait by a quarter or more in some method. An untested one may still be the slowest. A rate is along that one way, and counts no time in any minimum but the start. A hop's end may fall further. A single hop may be undone, so these aren't the activation energies of diffusion. A hop is a site's lowest of its sort in r²SCAN, even where the defect would sooner ionise. A site has no value where none of that sort was converged, and may have none where its search suggests a lower one, so those that have one needn't be typical. Nor has it one in a method in which the hop is shallow, with a filled level at its start or a counted saddle over the conduction edge or within 0.3 eV of it. A random sample of defects was repeated, across some tens of amorphous oxides of In or Sn with various other cations. Against the RPA at the same structures, 227 barriers differed by 14% of their mean in r²SCAN, 8% in HSE06, 7% in DD-PBE0 and 18% in HISS (root mean squares). On average r²SCAN's were 7% lower, and HISS's 7% higher. The following tests are of the same methods in amorphous In–Ga–Zn oxides, and not in this film. Converged again in cells eight times as large, in r²SCAN at the lower cutoff, 61 barriers moved by 0.10 eV (root mean square; 12% of their mean), and most where the defect rearranges the film widely. Nine more had saddles whose filled level lay over r²SCAN's conduction edge or within 0.3 eV of it, and at least four of those ionised. Even with their electrons kept at the defect, the nine fell by 25% on average (17% in HSE06 at those structures), and two by over 75%. Nothing that this method gives for defects in this film has been checked against measurements. Against six measured amorphous oxides with Sn or Mg, HSE06's gaps were on average 31% too narrow, and HISS's and DD-PBE0's 12 and 15% off (root mean squares). What follows is of the same method in oxides of In, Ga and Zn alone. We found no measured barrier or rate that is known to be this defect's, so these values are unchecked. Models of films' anneals and transistors' drift that were built on like calculations have missed their tests against measurements."], "members": [{"member": "cell 1, site 134 (In3Hf)", "note": "Its own metals are In4.", "r²SCAN": 0.4, "HSE06": 0.36, "DD-PBE0": 0.36, "HISS": 0.33, "HSE06, relaxed": 0.33}, {"member": "cell 1, site 151 (In3)", "r²SCAN": 0.6, "HSE06": 0.51, "DD-PBE0": 0.52, "HISS": 0.43, "HSE06, relaxed": 0.51}, {"member": "cell 1, site 90 (In3Hf)", "r²SCAN": 0.81, "HSE06": 0.84, "DD-PBE0": 0.84, "HISS": 0.92, "HSE06, relaxed": 0.8}, {"member": "cell 1, site 91 (In4)", "note": "Its own metals are In3Hf. This hop was found by the search from another site of its cell, which reached the same start.", "r²SCAN": 0.81, "HSE06": 0.84, "DD-PBE0": 0.84, "HISS": 0.92, "HSE06, relaxed": 0.8}, {"member": "cell 2, site 123 (In3Hf)", "note": "Its own metals are In2Hf2. Its defect led to a lower form of the cell.", "r²SCAN": 0.77, "HSE06": 0.59, "DD-PBE0": 0.61, "HISS": 0.48, "HSE06, relaxed": 0.6}, {"member": "cell 2, site 136 (In4)", "note": "Its own metals are In3Hf.", "r²SCAN": 0.38, "HSE06": 0.5, "DD-PBE0": 0.48, "HISS": 0.7, "HSE06, relaxed": 0.5}, {"member": "cell 2, site 144 (In4)", "r²SCAN": 0.25, "HSE06": 0.18, "DD-PBE0": 0.19, "HISS": 0.09, "HSE06, relaxed": 0.16}, {"member": "cell 2, site 71 (In4)", "r²SCAN": 0.42, "HSE06": 0.54, "DD-PBE0": 0.55, "HISS": 0.65, "HSE06, relaxed": 0.58}, {"member": "cell 3, site 151 (In4)", "note": "Its own metals are InHf2.", "r²SCAN": 0.91, "HSE06": 0.93, "DD-PBE0": 0.93, "HISS": 1.0, "HSE06, relaxed": 0.92}, {"member": "cell 3, site 75 (In4)", "r²SCAN": 1.17, "HSE06": 1.12, "DD-PBE0": 1.12, "HISS": 1.08}, {"member": "cell 3, site 86 (In2Hf)", "r²SCAN": 0.73, "HSE06": 0.77, "DD-PBE0": 0.76, "HISS": 0.85, "HSE06, relaxed": 0.76}, {"member": "cell 3, site 96 (In3)", "r²SCAN": 0.35, "HSE06": 0.13, "DD-PBE0": 0.15, "HISS": -0.01, "HSE06, relaxed": 0.11}, {"member": "cell 4, site 113 (In4)", "r²SCAN": 0.44, "HSE06": 0.45, "DD-PBE0": 0.45, "HISS": 0.51, "HSE06, relaxed": 0.46}, {"member": "cell 4, site 123 (In3Hf)", "note": "Its own metals are In2Hf.", "r²SCAN": 1.17, "HSE06": 1.26, "DD-PBE0": 1.26, "HISS": 1.43, "HSE06, relaxed": 1.26}, {"member": "cell 4, site 135 (In3)", "r²SCAN": 0.22, "HSE06": 0.38, "DD-PBE0": 0.37, "HISS": 0.6, "HSE06, relaxed": 0.36}, {"member": "cell 4, site 87 (In3)", "r²SCAN": 0.75, "HSE06": 0.83, "DD-PBE0": 0.82, "HISS": 0.97, "HSE06, relaxed": 0.86}, {"member": "cell 5, site 123 (In3Hf)", "r²SCAN": 0.3, "HSE06": 0.28, "DD-PBE0": 0.28, "HISS": 0.3, "HSE06, relaxed": 0.28}, {"member": "cell 5, site 134 (In4)", "note": "Its own metals are In3Hf.", "r²SCAN": 0.29, "HSE06": 0.25, "DD-PBE0": 0.25, "HISS": 0.22, "HSE06, relaxed": 0.24}, {"member": "cell 5, site 150 (In3Hf)", "r²SCAN": 0.31, "HSE06": 0.31, "DD-PBE0": 0.31, "HISS": 0.33}, {"member": "cell 5, site 74 (In3Hf)", "r²SCAN": 0.27, "HSE06": 0.19, "DD-PBE0": 0.19, "HISS": 0.09, "HSE06, relaxed": 0.13}, {"member": "cell 6, site 150 (In4)", "note": "Its own metals are In2Hf2.", "r²SCAN": 0.8, "HSE06": 0.88, "DD-PBE0": 0.87, "HISS": 0.97, "HSE06, relaxed": 0.88}, {"member": "cell 6, site 75 (In2Hf)", "r²SCAN": 0.37, "HSE06": 0.38, "DD-PBE0": 0.38, "HISS": 0.39, "HSE06, relaxed": 0.36}, {"member": "cell 6, site 76 (In3)", "r²SCAN": 0.39, "HSE06": 0.31, "DD-PBE0": 0.31, "HISS": 0.22, "HSE06, relaxed": 0.31}, {"member": "cell 6, site 79 (In3Hf)", "r²SCAN": 0.34, "HSE06": 0.15, "DD-PBE0": 0.16, "HISS": -0.02, "HSE06, relaxed": 0.08}], "agreement": {"margin": 0.05, "all methods": {"on_each_member's_sign": {"agree": 22, "disagree": 0, "too_close_to_tell": 2}, "on_each_pair's_order": {"agree": 191, "disagree": 26, "too_close_to_tell": 59}}, "HSE06 against r²SCAN": {"on_each_member's_sign": {"agree": 24, "disagree": 0}, "on_each_pair's_order": {"agree": 205, "disagree": 8, "too_close_to_tell": 63}, "mean_difference": -0.0112, "mean_absolute_difference_as_percent_of_the_mean_size": 14.0, "mean_absolute_difference_in_changes_between_members_as_percent_of_their_mean_size": 35.5}, "DD-PBE0 against r²SCAN": {"on_each_member's_sign": {"agree": 24, "disagree": 0}, "on_each_pair's_order": {"agree": 207, "disagree": 7, "too_close_to_tell": 62}, "mean_difference": -0.0104, "mean_absolute_difference_as_percent_of_the_mean_size": 13.1, "mean_absolute_difference_in_changes_between_members_as_percent_of_their_mean_size": 33.1}, "HISS against r²SCAN": {"on_each_member's_sign": {"agree": 22, "disagree": 0, "too_close_to_tell": 2}, "on_each_pair's_order": {"agree": 193, "disagree": 24, "too_close_to_tell": 59}, "mean_difference": 0.00833, "mean_absolute_difference_as_percent_of_the_mean_size": 30.5, "mean_absolute_difference_in_changes_between_members_as_percent_of_their_mean_size": 74.9}, "HSE06, relaxed against r²SCAN": {"on_each_member's_sign": {"agree": 22, "disagree": 0}, "on_each_pair's_order": {"agree": 165, "disagree": 9, "too_close_to_tell": 57}, "mean_difference": -0.0218, "mean_absolute_difference_as_percent_of_the_mean_size": 17.0, "mean_absolute_difference_in_changes_between_members_as_percent_of_their_mean_size": 45.4}}}, {"quantity": "the level (+2/0) from the conduction edge once each charge has made the most downhill of its lowest few hops, if any, in eV", "methods_and_checks": ["Plane-wave PAW DFT, in periodic amorphous cells of 52 to 72 metal atoms that a learned potential quenched and r²SCAN relaxed. r²SCAN found the structures, and the hybrids are single points there. DD-PBE0 has 1/ε∞ of exact exchange, and HISS is a double range-separated hybrid. \"HSE06, relaxed\" is no single point, but has each structure converged again in HSE06. At each charge DFT relaxed starting structures about the site, and for a full shell that stayed there a learned potential proposed more. The lowest form at the site was taken, which needn't be the lowest in the cell. Where hops were searched, it then settled, step by step, into any lower minimum that it reaches with its electrons kept, either over less than 0.2 eV or, if that minimum is no hop away, by a way no higher than its lowest hop. Values are for the settled form unless they say otherwise. A vacancy lies at that O site of the perfect film which is left over when all O are matched to those by the least movement, so it can move while trapped electrons stay on some of the same metals. An ionised one often settles at another site, and its main level then includes that move. Annealing, which wasn't done, would let an ionised one find lower sites and the glass close up further about it, and so raise its levels. Where no other start held two electrons, some moved metals or an O by 1 to 3 Å to make room for them, and how fast such a form arises is unknown. A formation energy has the Fermi level at the conduction edge, counts O from ½O₂ and H from ½H₂ at rest, and has Kumagai and Oba's correction for a charge's images. A level (q/q′) is the Fermi level at which those charges tie. Levels are counted from the same method's conduction edge in the perfect cell, with its atoms at rest, so a negative one is in the gap and a positive one in the band. A site that has no such form, as one that traps nothing, has no value. A random sample of defects was repeated, across some tens of amorphous oxides of In or Sn with various other cations. From each method's conduction edge, 136 levels lay on average 0.53 eV higher in r²SCAN than in the RPA with G₀W₀'s edge, and 0.38 higher in HSE06 (20 and 14% of G₀W₀'s gap). DD-PBE0's and HISS's differed from the RPA's by 2 and 4% of it (root mean squares), though their gaps are 19 and 23% wider. None of those was a one-electron level, or that of a hydroxyl's own search. Shallow forms may ionise in a larger cell. Nothing that this method gives for defects in this film has been checked against measurements. Against six measured amorphous oxides with Sn or Mg, HSE06's gaps were on average 31% too narrow, and HISS's and DD-PBE0's 12 and 15% off (root mean squares). What follows is of the same method in oxides of In, Ga and Zn alone. We found no measured thermodynamic level or formation energy of this defect in an amorphous film, so those and their trends with composition are unchecked. In crystalline ZnO, each method makes the vacancy deep, with no stable +1 charge, as is observed. Its filled level's depth there was 32% (1.0 eV) less than its absorption peak's energy in HSE06, which misses our bar of 0.8 eV, and 9 to 11% less in DD-PBE0 and HISS. With no bar set, 53 neutral vacancies' filled levels in amorphous InGaZnO₄ were compared with the mean optical depths of states in two sorts of transistor, which were put down to vacancies only by comparison with DFT. On average HSE06's were 17 and 31% too shallow, DD-PBE0's 36 and 13% too deep, and HISS's within 15%. HSE06's gap of amorphous InGaZnO₄ is 21% under measured ones, and DD-PBE0's and HISS's are 8 to 9% over."], "members": [{"member": "cell 1, site 151 (In3)", "r²SCAN": 1.0, "HSE06": 0.83, "DD-PBE0": 0.54, "HISS": 0.57, "HSE06, relaxed": 0.79}, {"member": "cell 1, site 90 (In3Hf)", "note": "Its trapped form is shallow in r²SCAN.", "r²SCAN": 0.86, "HSE06": 0.72, "DD-PBE0": 0.46, "HISS": 0.53, "HSE06, relaxed": 0.66}, {"member": "cell 1, site 91 (In4)", "r²SCAN": 0.77, "HSE06": 0.55, "DD-PBE0": 0.26, "HISS": 0.22, "HSE06, relaxed": 0.52}, {"member": "cell 2, site 123 (In3Hf)", "note": "Its defect led to a lower form of the cell.", "r²SCAN": 1.18, "HSE06": 0.99, "DD-PBE0": 0.71, "HISS": 0.73, "HSE06, relaxed": 0.97}, {"member": "cell 2, site 136 (In4)", "r²SCAN": 0.48, "HSE06": 0.43, "DD-PBE0": 0.13, "HISS": 0.23, "HSE06, relaxed": 0.38}, {"member": "cell 2, site 144 (In4)", "r²SCAN": 0.31, "HSE06": 0.17, "DD-PBE0": -0.12, "HISS": -0.12}, {"member": "cell 3, site 151 (In4)", "r²SCAN": 0.6, "HSE06": 0.42, "DD-PBE0": 0.13, "HISS": 0.14, "HSE06, relaxed": 0.37}, {"member": "cell 3, site 75 (In4)", "note": "Its trapped form is shallow in r²SCAN.", "r²SCAN": 0.8, "HSE06": 0.71, "DD-PBE0": 0.42, "HISS": 0.56, "HSE06, relaxed": 0.68}, {"member": "cell 3, site 86 (In2Hf)", "r²SCAN": 0.3, "HSE06": 0.18, "DD-PBE0": -0.11, "HISS": -0.04, "HSE06, relaxed": 0.17}, {"member": "cell 3, site 96 (In3)", "r²SCAN": 0.41, "HSE06": 0.31, "DD-PBE0": 0.02, "HISS": 0.07, "HSE06, relaxed": 0.28}, {"member": "cell 4, site 113 (In4)", "r²SCAN": 0.65, "HSE06": 0.45, "DD-PBE0": 0.16, "HISS": 0.17, "HSE06, relaxed": 0.43}, {"member": "cell 4, site 123 (In3Hf)", "r²SCAN": 1.22, "HSE06": 1.05, "DD-PBE0": 0.76, "HISS": 0.78, "HSE06, relaxed": 1.01}, {"member": "cell 4, site 135 (In3)", "r²SCAN": 0.55, "HSE06": 0.36, "DD-PBE0": 0.07, "HISS": 0.04, "HSE06, relaxed": 0.35}, {"member": "cell 4, site 87 (In3)", "r²SCAN": 0.01, "HSE06": -0.19, "DD-PBE0": -0.48, "HISS": -0.58, "HSE06, relaxed": -0.21}, {"member": "cell 5, site 123 (In3Hf)", "r²SCAN": 0.61, "HSE06": 0.46, "DD-PBE0": 0.19, "HISS": 0.24, "HSE06, relaxed": 0.43}, {"member": "cell 5, site 134 (In4)", "r²SCAN": 0.9, "HSE06": 0.73, "DD-PBE0": 0.44, "HISS": 0.46, "HSE06, relaxed": 0.71}, {"member": "cell 5, site 74 (In3Hf)", "r²SCAN": 0.65, "HSE06": 0.37, "DD-PBE0": 0.08, "HISS": -0.04, "HSE06, relaxed": 0.34}, {"member": "cell 6, site 75 (In2Hf)", "r²SCAN": 1.03, "HSE06": 0.84, "DD-PBE0": 0.55, "HISS": 0.54, "HSE06, relaxed": 0.79}, {"member": "cell 6, site 76 (In3)", "note": "Its trapped form is shallow in r²SCAN.", "r²SCAN": 0.87, "HSE06": 0.7, "DD-PBE0": 0.41, "HISS": 0.43, "HSE06, relaxed": 0.66}, {"member": "cell 6, site 79 (In3Hf)", "note": "Its trapped form is shallow in r²SCAN.", "r²SCAN": 1.17, "HSE06": 1.21, "DD-PBE0": 0.91, "HISS": 1.18, "HSE06, relaxed": 1.17}], "agreement": {"margin": 0.05, "all methods": {"on_each_member's_sign": {"agree": 14, "disagree": 2, "too_close_to_tell": 4}, "on_each_pair's_order": {"agree": 155, "disagree": 8, "too_close_to_tell": 27}}, "HSE06 against r²SCAN": {"on_each_member's_sign": {"agree": 19, "disagree": 0, "too_close_to_tell": 1}, "on_each_pair's_order": {"agree": 164, "disagree": 2, "too_close_to_tell": 24}, "mean_difference": -0.154, "mean_absolute_difference_as_percent_of_the_mean_size": 22.0, "mean_absolute_difference_in_changes_between_members_as_percent_of_their_mean_size": 19.1}, "DD-PBE0 against r²SCAN": {"on_each_member's_sign": {"agree": 16, "disagree": 2, "too_close_to_tell": 2}, "on_each_pair's_order": {"agree": 165, "disagree": 1, "too_close_to_tell": 24}, "mean_difference": -0.442, "mean_absolute_difference_as_percent_of_the_mean_size": 61.5, "mean_absolute_difference_in_changes_between_members_as_percent_of_their_mean_size": 19.1}, "HISS against r²SCAN": {"on_each_member's_sign": {"agree": 15, "disagree": 1, "too_close_to_tell": 4}, "on_each_pair's_order": {"agree": 155, "disagree": 8, "too_close_to_tell": 27}, "mean_difference": -0.413, "mean_absolute_difference_as_percent_of_the_mean_size": 57.6, "mean_absolute_difference_in_changes_between_members_as_percent_of_their_mean_size": 41.6}, "HSE06, relaxed against r²SCAN": {"on_each_member's_sign": {"agree": 18, "disagree": 0, "too_close_to_tell": 1}, "on_each_pair's_order": {"agree": 147, "disagree": 0, "too_close_to_tell": 24}, "mean_difference": -0.187, "mean_absolute_difference_as_percent_of_the_mean_size": 25.3, "mean_absolute_difference_in_changes_between_members_as_percent_of_their_mean_size": 19.6}}}, {"quantity": "the level (+2/0) from the conduction edge with both charges at the chosen site, before any settling elsewhere, in eV", "methods_and_checks": ["Plane-wave PAW DFT, in periodic amorphous cells of 52 to 72 metal atoms that a learned potential quenched and r²SCAN relaxed. r²SCAN found the structures, and the hybrids are single points there. DD-PBE0 has 1/ε∞ of exact exchange, and HISS is a double range-separated hybrid. \"HSE06, relaxed\" is no single point, but has each structure converged again in HSE06. At each charge DFT relaxed starting structures about the site, and for a full shell that stayed there a learned potential proposed more. The lowest form at the site was taken, which needn't be the lowest in the cell. Where hops were searched, it then settled, step by step, into any lower minimum that it reaches with its electrons kept, either over less than 0.2 eV or, if that minimum is no hop away, by a way no higher than its lowest hop. Values are for the settled form unless they say otherwise. A vacancy lies at that O site of the perfect film which is left over when all O are matched to those by the least movement, so it can move while trapped electrons stay on some of the same metals. An ionised one often settles at another site, and its main level then includes that move. Annealing, which wasn't done, would let an ionised one find lower sites and the glass close up further about it, and so raise its levels. Where no other start held two electrons, some moved metals or an O by 1 to 3 Å to make room for them, and how fast such a form arises is unknown. A formation energy has the Fermi level at the conduction edge, counts O from ½O₂ and H from ½H₂ at rest, and has Kumagai and Oba's correction for a charge's images. A level (q/q′) is the Fermi level at which those charges tie. Levels are counted from the same method's conduction edge in the perfect cell, with its atoms at rest, so a negative one is in the gap and a positive one in the band. A site that has no such form, as one that traps nothing, has no value. A random sample of defects was repeated, across some tens of amorphous oxides of In or Sn with various other cations. From each method's conduction edge, 136 levels lay on average 0.53 eV higher in r²SCAN than in the RPA with G₀W₀'s edge, and 0.38 higher in HSE06 (20 and 14% of G₀W₀'s gap). DD-PBE0's and HISS's differed from the RPA's by 2 and 4% of it (root mean squares), though their gaps are 19 and 23% wider. None of those was a one-electron level, or that of a hydroxyl's own search. Shallow forms may ionise in a larger cell. Nothing that this method gives for defects in this film has been checked against measurements. Against six measured amorphous oxides with Sn or Mg, HSE06's gaps were on average 31% too narrow, and HISS's and DD-PBE0's 12 and 15% off (root mean squares). What follows is of the same method in oxides of In, Ga and Zn alone. We found no measured thermodynamic level or formation energy of this defect in an amorphous film, so those and their trends with composition are unchecked. In crystalline ZnO, each method makes the vacancy deep, with no stable +1 charge, as is observed. Its filled level's depth there was 32% (1.0 eV) less than its absorption peak's energy in HSE06, which misses our bar of 0.8 eV, and 9 to 11% less in DD-PBE0 and HISS. With no bar set, 53 neutral vacancies' filled levels in amorphous InGaZnO₄ were compared with the mean optical depths of states in two sorts of transistor, which were put down to vacancies only by comparison with DFT. On average HSE06's were 17 and 31% too shallow, DD-PBE0's 36 and 13% too deep, and HISS's within 15%. HSE06's gap of amorphous InGaZnO₄ is 21% under measured ones, and DD-PBE0's and HISS's are 8 to 9% over."], "members": [{"member": "cell 1, site 151 (In3)", "r²SCAN": 0.71, "HSE06": 0.49, "DD-PBE0": 0.2, "HISS": 0.15, "HSE06, relaxed": 0.44}, {"member": "cell 1, site 90 (In3Hf)", "note": "Its trapped form is shallow in r²SCAN.", "r²SCAN": 0.34, "HSE06": 0.06, "DD-PBE0": -0.22, "HISS": -0.32}, {"member": "cell 1, site 91 (In4)", "r²SCAN": -0.11, "HSE06": -0.35, "DD-PBE0": -0.64, "HISS": -0.74}, {"member": "cell 2, site 123 (In3Hf)", "note": "Its defect led to a lower form of the cell.", "r²SCAN": 0.72, "HSE06": 0.57, "DD-PBE0": 0.28, "HISS": 0.34}, {"member": "cell 2, site 136 (In4)", "r²SCAN": -0.4, "HSE06": -0.55, "DD-PBE0": -0.84, "HISS": -0.86, "HSE06, relaxed": -0.57}, {"member": "cell 2, site 144 (In4)", "r²SCAN": -0.03, "HSE06": -0.18, "DD-PBE0": -0.48, "HISS": -0.52}, {"member": "cell 3, site 151 (In4)", "r²SCAN": 0.09, "HSE06": -0.1, "DD-PBE0": -0.39, "HISS": -0.44, "HSE06, relaxed": -0.15}, {"member": "cell 3, site 86 (In2Hf)", "r²SCAN": 0.3, "HSE06": 0.18, "DD-PBE0": -0.11, "HISS": -0.04, "HSE06, relaxed": 0.17}, {"member": "cell 3, site 96 (In3)", "r²SCAN": 0.37, "HSE06": 0.23, "DD-PBE0": -0.06, "HISS": -0.04, "HSE06, relaxed": 0.19}, {"member": "cell 4, site 113 (In4)", "r²SCAN": 0.31, "HSE06": 0.17, "DD-PBE0": -0.13, "HISS": -0.09, "HSE06, relaxed": 0.16}, {"member": "cell 4, site 135 (In3)", "r²SCAN": 0.43, "HSE06": 0.29, "DD-PBE0": 0.0, "HISS": 0.05, "HSE06, relaxed": 0.26}, {"member": "cell 4, site 87 (In3)", "r²SCAN": -0.62, "HSE06": -0.76, "DD-PBE0": -1.06, "HISS": -1.11, "HSE06, relaxed": -0.78}, {"member": "cell 5, site 123 (In3Hf)", "r²SCAN": 0.01, "HSE06": -0.26, "DD-PBE0": -0.54, "HISS": -0.68, "HSE06, relaxed": -0.31}, {"member": "cell 5, site 134 (In4)", "r²SCAN": -0.01, "HSE06": -0.19, "DD-PBE0": -0.48, "HISS": -0.52}, {"member": "cell 5, site 74 (In3Hf)", "r²SCAN": 0.33, "HSE06": 0.11, "DD-PBE0": -0.18, "HISS": -0.27, "HSE06, relaxed": 0.08}, {"member": "cell 6, site 76 (In3)", "note": "Its trapped form is shallow in r²SCAN.", "r²SCAN": 0.46, "HSE06": 0.33, "DD-PBE0": 0.05, "HISS": 0.05, "HSE06, relaxed": 0.3}, {"member": "cell 6, site 79 (In3Hf)", "note": "Its trapped form is shallow in r²SCAN.", "r²SCAN": 0.78, "HSE06": 0.68, "DD-PBE0": 0.4, "HISS": 0.47, "HSE06, relaxed": 0.64}], "agreement": {"margin": 0.05, "all methods": {"on_each_member's_sign": {"agree": 6, "disagree": 6, "too_close_to_tell": 5}, "on_each_pair's_order": {"agree": 121, "disagree": 0, "too_close_to_tell": 15}}, "HSE06 against r²SCAN": {"on_each_member's_sign": {"agree": 13, "disagree": 1, "too_close_to_tell": 3}, "on_each_pair's_order": {"agree": 122, "disagree": 0, "too_close_to_tell": 14}, "mean_difference": -0.174, "mean_absolute_difference_as_percent_of_the_mean_size": 49.2, "mean_absolute_difference_in_changes_between_members_as_percent_of_their_mean_size": 13.8}, "DD-PBE0 against r²SCAN": {"on_each_member's_sign": {"agree": 6, "disagree": 6, "too_close_to_tell": 5}, "on_each_pair's_order": {"agree": 122, "disagree": 0, "too_close_to_tell": 14}, "mean_difference": -0.464, "mean_absolute_difference_as_percent_of_the_mean_size": 130.9, "mean_absolute_difference_in_changes_between_members_as_percent_of_their_mean_size": 13.6}, "HISS against r²SCAN": {"on_each_member's_sign": {"agree": 6, "disagree": 4, "too_close_to_tell": 7}, "on_each_pair's_order": {"agree": 121, "disagree": 0, "too_close_to_tell": 15}, "mean_difference": -0.485, "mean_absolute_difference_as_percent_of_the_mean_size": 137.0, "mean_absolute_difference_in_changes_between_members_as_percent_of_their_mean_size": 30.6}, "HSE06, relaxed against r²SCAN": {"on_each_member's_sign": {"agree": 10, "disagree": 1, "too_close_to_tell": 1}, "on_each_pair's_order": {"agree": 59, "disagree": 0, "too_close_to_tell": 7}, "mean_difference": -0.195, "mean_absolute_difference_as_percent_of_the_mean_size": 48.6, "mean_absolute_difference_in_changes_between_members_as_percent_of_their_mean_size": 14.5}}}, {"quantity": "the formation energy at charge 0, in eV", "methods_and_checks": ["Plane-wave PAW DFT, in periodic amorphous cells of 52 to 72 metal atoms that a learned potential quenched and r²SCAN relaxed. r²SCAN found the structures, and the hybrids are single points there. DD-PBE0 has 1/ε∞ of exact exchange, and HISS is a double range-separated hybrid. \"HSE06, relaxed\" is no single point, but has each structure converged again in HSE06. At each charge DFT relaxed starting structures about the site, and for a full shell that stayed there a learned potential proposed more. The lowest form at the site was taken, which needn't be the lowest in the cell. Where hops were searched, it then settled, step by step, into any lower minimum that it reaches with its electrons kept, either over less than 0.2 eV or, if that minimum is no hop away, by a way no higher than its lowest hop. Values are for the settled form unless they say otherwise. A vacancy lies at that O site of the perfect film which is left over when all O are matched to those by the least movement, so it can move while trapped electrons stay on some of the same metals. An ionised one often settles at another site, and its main level then includes that move. Annealing, which wasn't done, would let an ionised one find lower sites and the glass close up further about it, and so raise its levels. Where no other start held two electrons, some moved metals or an O by 1 to 3 Å to make room for them, and how fast such a form arises is unknown. A formation energy has the Fermi level at the conduction edge, counts O from ½O₂ and H from ½H₂ at rest, and has Kumagai and Oba's correction for a charge's images. A level (q/q′) is the Fermi level at which those charges tie. Levels are counted from the same method's conduction edge in the perfect cell, with its atoms at rest, so a negative one is in the gap and a positive one in the band. A site that has no such form, as one that traps nothing, has no value. A random sample of defects was repeated, across some tens of amorphous oxides of In or Sn with various other cations. From each method's conduction edge, 136 levels lay on average 0.53 eV higher in r²SCAN than in the RPA with G₀W₀'s edge, and 0.38 higher in HSE06 (20 and 14% of G₀W₀'s gap). DD-PBE0's and HISS's differed from the RPA's by 2 and 4% of it (root mean squares), though their gaps are 19 and 23% wider. None of those was a one-electron level, or that of a hydroxyl's own search. Shallow forms may ionise in a larger cell. Nothing that this method gives for defects in this film has been checked against measurements. Against six measured amorphous oxides with Sn or Mg, HSE06's gaps were on average 31% too narrow, and HISS's and DD-PBE0's 12 and 15% off (root mean squares). What follows is of the same method in oxides of In, Ga and Zn alone. We found no measured thermodynamic level or formation energy of this defect in an amorphous film, so those and their trends with composition are unchecked. In crystalline ZnO, each method makes the vacancy deep, with no stable +1 charge, as is observed. Its filled level's depth there was 32% (1.0 eV) less than its absorption peak's energy in HSE06, which misses our bar of 0.8 eV, and 9 to 11% less in DD-PBE0 and HISS. With no bar set, 53 neutral vacancies' filled levels in amorphous InGaZnO₄ were compared with the mean optical depths of states in two sorts of transistor, which were put down to vacancies only by comparison with DFT. On average HSE06's were 17 and 31% too shallow, DD-PBE0's 36 and 13% too deep, and HISS's within 15%. HSE06's gap of amorphous InGaZnO₄ is 21% under measured ones, and DD-PBE0's and HISS's are 8 to 9% over."], "members": [{"member": "cell 1, site 151 (In3)", "r²SCAN": 3.7, "HSE06": 3.5, "DD-PBE0": 3.5, "HISS": 4.02, "HSE06, relaxed": 3.49}, {"member": "cell 1, site 90 (In3Hf)", "note": "Its own metals are In4. Its trapped form is shallow in r²SCAN.", "r²SCAN": 3.42, "HSE06": 3.28, "DD-PBE0": 3.34, "HISS": 3.95, "HSE06, relaxed": 3.23}, {"member": "cell 1, site 91 (In4)", "r²SCAN": 3.25, "HSE06": 2.93, "DD-PBE0": 2.95, "HISS": 3.32, "HSE06, relaxed": 2.93}, {"member": "cell 2, site 123 (In3Hf)", "note": "Its defect led to a lower form of the cell.", "r²SCAN": 4.35, "HSE06": 4.11, "DD-PBE0": 4.12, "HISS": 4.68, "HSE06, relaxed": 4.1}, {"member": "cell 2, site 136 (In4)", "r²SCAN": 3.83, "HSE06": 3.53, "DD-PBE0": 3.54, "HISS": 3.94, "HSE06, relaxed": 3.52}, {"member": "cell 2, site 144 (In4)", "r²SCAN": 3.34, "HSE06": 3.11, "DD-PBE0": 3.11, "HISS": 3.55}, {"member": "cell 3, site 151 (In4)", "r²SCAN": 3.4, "HSE06": 3.08, "DD-PBE0": 3.09, "HISS": 3.49, "HSE06, relaxed": 3.05}, {"member": "cell 3, site 75 (In4)", "note": "Its trapped form is shallow in r²SCAN.", "r²SCAN": 3.91, "HSE06": 3.74, "DD-PBE0": 3.76, "HISS": 4.43, "HSE06, relaxed": 3.73}, {"member": "cell 3, site 86 (In2Hf)", "r²SCAN": 3.43, "HSE06": 3.15, "DD-PBE0": 3.17, "HISS": 3.58, "HSE06, relaxed": 3.15}, {"member": "cell 3, site 96 (In3)", "r²SCAN": 3.51, "HSE06": 3.32, "DD-PBE0": 3.33, "HISS": 3.8, "HSE06, relaxed": 3.33}, {"member": "cell 4, site 113 (In4)", "r²SCAN": 3.84, "HSE06": 3.54, "DD-PBE0": 3.55, "HISS": 3.99, "HSE06, relaxed": 3.54}, {"member": "cell 4, site 123 (In3Hf)", "r²SCAN": 4.27, "HSE06": 3.98, "DD-PBE0": 3.99, "HISS": 4.4, "HSE06, relaxed": 3.98}, {"member": "cell 4, site 135 (In3)", "r²SCAN": 3.78, "HSE06": 3.47, "DD-PBE0": 3.49, "HISS": 3.9, "HSE06, relaxed": 3.45}, {"member": "cell 4, site 87 (In3)", "r²SCAN": 2.39, "HSE06": 2.11, "HISS": 2.41, "HSE06, relaxed": 2.11}, {"member": "cell 5, site 123 (In3Hf)", "r²SCAN": 4.09, "HSE06": 3.47, "DD-PBE0": 3.51, "HISS": 3.6, "HSE06, relaxed": 3.44}, {"member": "cell 5, site 134 (In4)", "r²SCAN": 3.71, "HSE06": 3.33, "DD-PBE0": 3.35, "HISS": 3.68, "HSE06, relaxed": 3.32}, {"member": "cell 5, site 74 (In3Hf)", "r²SCAN": 4.15, "HSE06": 3.58, "DD-PBE0": 3.61, "HISS": 3.76, "HSE06, relaxed": 3.57}, {"member": "cell 6, site 75 (In2Hf)", "r²SCAN": 4.28, "HSE06": 4.05, "DD-PBE0": 4.06, "HISS": 4.56, "HSE06, relaxed": 4.05}, {"member": "cell 6, site 76 (In3)", "note": "Its trapped form is shallow in r²SCAN.", "r²SCAN": 3.17, "HSE06": 2.93, "DD-PBE0": 2.95, "HISS": 3.44, "HSE06, relaxed": 2.93}, {"member": "cell 6, site 79 (In3Hf)", "note": "Its trapped form is shallow in r²SCAN.", "r²SCAN": 4.12, "HSE06": 4.06, "DD-PBE0": 4.06, "HISS": 4.75, "HSE06, relaxed": 4.06}]}, {"quantity": "the barrier of the lowest hop found at charge 0 (the vacancy moves), in eV", "methods_and_checks": ["Plane-wave PAW DFT, in periodic amorphous cells of 52 to 72 metal atoms that a learned potential quenched and r²SCAN relaxed. r²SCAN found the structures, and the hybrids are single points there. DD-PBE0 has 1/ε∞ of exact exchange, and HISS is a double range-separated hybrid. \"HSE06, relaxed\" is no single point, but has each structure converged again in HSE06. At each charge DFT relaxed starting structures about the site, and for a full shell that stayed there a learned potential proposed more. The lowest form at the site was taken, which needn't be the lowest in the cell. Where hops were searched, it then settled, step by step, into any lower minimum that it reaches with its electrons kept, either over less than 0.2 eV or, if that minimum is no hop away, by a way no higher than its lowest hop. Values are for the settled form unless they say otherwise. A vacancy lies at that O site of the perfect film which is left over when all O are matched to those by the least movement, so it can move while trapped electrons stay on some of the same metals. An ionised one often settles at another site, and its main level then includes that move. Annealing, which wasn't done, would let an ionised one find lower sites and the glass close up further about it, and so raise its levels. Where no other start held two electrons, some moved metals or an O by 1 to 3 Å to make room for them, and how fast such a form arises is unknown. A hop moves an O or H by over 1.5 Å to another site, or changes what an H is bonded to. It keeps any trapped electrons at every minimum and saddle on its way, and in r²SCAN has a barrier back of at least 0.15 eV. Its barrier is r²SCAN's highest saddle over the start, with no zero-point energy or correction for images. Where it has several, those within 0.1 eV of that one were tested too, and some lower ones, as where its prefactor is large. Its rate adds the waiting time over any of them that lengthens the wait by a quarter or more in some method. An untested one may still be the slowest. A rate is along that one way, and counts no time in any minimum but the start. A hop's end may fall further. A single hop may be undone, so these aren't the activation energies of diffusion. A hop is a site's lowest of its sort in r²SCAN, even where the defect would sooner ionise. A site has no value where none of that sort was converged, and may have none where its search suggests a lower one, so those that have one needn't be typical. Nor has it one in a method in which the hop is shallow, with a filled level at its start or a counted saddle over the conduction edge or within 0.3 eV of it. A random sample of defects was repeated, across some tens of amorphous oxides of In or Sn with various other cations. Against the RPA at the same structures, 227 barriers differed by 14% of their mean in r²SCAN, 8% in HSE06, 7% in DD-PBE0 and 18% in HISS (root mean squares). On average r²SCAN's were 7% lower, and HISS's 7% higher. The following tests are of the same methods in amorphous In–Ga–Zn oxides, and not in this film. Converged again in cells eight times as large, in r²SCAN at the lower cutoff, 61 barriers moved by 0.10 eV (root mean square; 12% of their mean), and most where the defect rearranges the film widely. Nine more had saddles whose filled level lay over r²SCAN's conduction edge or within 0.3 eV of it, and at least four of those ionised. Even with their electrons kept at the defect, the nine fell by 25% on average (17% in HSE06 at those structures), and two by over 75%. Nothing that this method gives for defects in this film has been checked against measurements. Against six measured amorphous oxides with Sn or Mg, HSE06's gaps were on average 31% too narrow, and HISS's and DD-PBE0's 12 and 15% off (root mean squares). What follows is of the same method in oxides of In, Ga and Zn alone. We found no measured barrier or rate that is known to be this defect's, so these values are unchecked. Models of films' anneals and transistors' drift that were built on like calculations have missed their tests against measurements."], "members": [{"member": "cell 1, site 91 (In4)", "note": "In r²SCAN it would probably ionise first.", "HISS": 1.96}, {"member": "cell 2, site 136 (In4)", "note": "In r²SCAN it would probably ionise first.", "HSE06": 1.47, "DD-PBE0": 1.48, "HISS": 1.9, "HSE06, relaxed": 1.5}, {"member": "cell 2, site 144 (In4)", "note": "In r²SCAN it would probably ionise first.", "DD-PBE0": 1.6}, {"member": "cell 3, site 151 (In4)", "note": "In r²SCAN it would probably ionise first.", "HSE06": 2.07, "DD-PBE0": 2.1, "HISS": 2.36, "HSE06, relaxed": 2.1}, {"member": "cell 4, site 87 (In3)", "HSE06": 1.35, "DD-PBE0": 1.37, "HISS": 1.67, "HSE06, relaxed": 1.35}, {"member": "cell 5, site 123 (In3Hf)", "note": "In r²SCAN it would probably ionise first.", "HSE06": 0.87, "DD-PBE0": 0.87, "HISS": 1.13, "HSE06, relaxed": 0.9}, {"member": "cell 5, site 134 (In4)", "note": "In r²SCAN it would probably ionise first.", "DD-PBE0": 1.42}, {"member": "cell 6, site 75 (In2Hf)", "note": "In r²SCAN it would probably ionise first.", "HSE06": 2.05, "DD-PBE0": 2.09, "HISS": 2.3, "HSE06, relaxed": 2.02}]}]}